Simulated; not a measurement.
{"property": "migration barrier, by several methods", "host": "Si2N2O", "host_structure": "orthorhombic", "defect": "interstitial Li", "charge": 1, "unpaired_electrons": 0, "definition": "The highest point of the lowest path that was found on which the guest can travel without end in at least one direction, counted from the defect's lowest form (a form is a relaxed local minimum), at a fixed charge and spin. As for diffusion in equilibrium, the path needn't pass through that form, though a guest that starts there has to get out of it first. The guest may take a host atom's site while that atom stays beside it (within 3.3 Å for the lowest form, unless the path has a lower one, and about 4.7 Å on the way, or 0.3 Å more in the larger cell). It leaves out the energy to form the defect, and any trapping at others. That path is r²SCAN's, for travel along [0 0 1]. Only this charge was tried. It needn't be the stable one at a given Fermi level.", "in_every_method": "The structures are r²SCAN's, in fixed supercells on the host's r²SCAN lattice, and the other methods' values are at those. A method shares the doubts of those that it builds on. There is no zero-point, thermal or spin–orbit term, and the two functionals have no added dispersion term. The values are for supercells with no spin polarisation, and a state with opposite moments on two parts of the defect can be lower. A charged cell has a uniform background, and no correction, which would nearly cancel in a barrier.", "check_against_measurements": "The only measured barriers of interstitials in oxides were of H, Li and He in TiO₂, SnO₂ and In₂O₃. The methods agreed far better with each other than with those. The search can miss a lower form or path, which no later method would mend, and a measured barrier can include trapping or be along a harder direction.", "methods": [{"method": "r²SCAN", "program": "dft", "how": "Plane-wave PAW DFT, on the host's r²SCAN lattice, with the supercell fixed and all atoms free. Forms were relaxed from many starts and joined by climbing-image elastic bands, in r²SCAN at 420 eV, in 80 sites with one mean-value k-point. The search then went on from its low forms and hops in 240 sites with the Γ point. In all it took 67 relaxations and 14 bands in r²SCAN. r²SCAN's barrier is from single points on the deciding structures, at 520 eV with one mean-value k-point. Those runs were made earlier, and aren't among the times below.", "known_error": "It missed 5 measured barriers in oxides by 0.42 eV on average (at worst 1.16 too low).", "barrier_eV": 0.15}, {"method": "HSE06", "program": "dft", "how": "r²SCAN's value, plus the change from r²SCAN to HSE06 in self-consistent single points, in 80 sites at 520 eV with one mean-value k-point.", "known_error": "It missed 5 measured barriers in oxides by 0.44 eV on average (at worst 1.17 too low).", "barrier_eV": 0.11}, {"method": "RPA+ on r²SCAN's orbitals", "program": "dft", "how": "r²SCAN's value, plus the change from r²SCAN to exact exchange with random-phase correlation and a local short-range correction, evaluated once on r²SCAN's orbitals. That is for the whole cell of 80 sites at 500 eV, without the cores' correlation, at the one k-point (½, ½, 0).", "known_error": "It missed 5 measured barriers in oxides by 0.47 eV on average (at worst 1.16 too low). Another k-point moved its change by up to 0.24 eV in a test with a small gap, and by 0.03 or less in four others.", "barrier_eV": 0.19, "each_run_with_its_scf": ["8.0 minutes on 32 vCPUs, with 16 GiB", "8.8 minutes on 32 vCPUs, with 16 GiB"]}, {"method": "RPA+ on HSE06's orbitals", "program": "dft", "how": "HSE06's value, plus the change from HSE06 to exact exchange with random-phase correlation and a local short-range correction, evaluated once on HSE06's orbitals. That is for the whole cell of 80 sites at 500 eV, without the cores' correlation, at the one k-point (½, ½, 0).", "known_error": "It missed 5 measured barriers in oxides by 0.47 eV on average (at worst 1.16 too low). Other k-points moved its change by up to 0.05 eV in five hops in Si and Ge.", "barrier_eV": 0.18, "each_run_with_its_scf": ["10.8 minutes on 32 vCPUs, with 24 GiB", "10.8 minutes on 32 vCPUs, with 24 GiB"]}, {"method": "CCSD(T) embedded in RPA+", "program": "dft", "how": "The value in RPA+ on HSE06's orbitals, plus the change when coupled cluster with singles, doubles and perturbative triples replaces it for 58 electrons on and around 1 Li, 3 O, 4 N and 6 Si, in the same cell and at the same k-point. It keeps about 8 to 11 virtual natural orbitals for each occupied one, with an MP2 correction for more. The rest of the crystal stays in RPA+.", "known_error": "It missed 5 measured barriers in oxides by 0.46 eV on average (at worst 1.13 too low). A larger region or more virtual orbitals moved it by up to 0.03 eV in five simple closed-shell hops.", "barrier_eV": 0.18, "each_run_with_its_scf_and_rpa": ["26.6 minutes on 32 vCPUs, with 36 GiB", "28.0 minutes on 32 vCPUs, with 37 GiB"]}], "warnings_in_those_runs": {"correlation_precision": "With these settings, the correlated method runs partly below double precision."}, "structures": {"about": "r²SCAN's places in the smaller cell, in Å, of the atoms near the change, at the minimum and then at the saddle, where like atoms are paired by nearness. The saddle needn't lie beside the minimum, so the arrows needn't show a single hop, and an atom's periodic image may be nearer to the guest than the place that is shown. A star marks CCSD(T)'s region.", "unit_cell_ang": [[8.884, 0.0, 0.0], [0.0, 5.501, 0.0], [0.0, 0.0, 4.856]], "supercell_ang": [[8.884, -5.501, 0.0], [8.884, 5.501, 0.0], [0.0, -5.501, 9.712]], "atoms": ["Li* 0.00 0.00 0.00 → 0.00 0.84 -1.07", "O* 0.00 2.13 0.18 → 0.00 2.29 0.13", "O* 0.00 -0.83 -2.16 → 0.00 -0.81 -2.18", "N* -1.89 -1.34 -0.33 → -1.94 -1.38 -0.36", "N* 1.90 -1.34 -0.33 → 1.94 -1.38 -0.36", "N* -2.50 1.36 -0.36 → -2.41 1.34 -0.39", "N* 2.50 1.36 -0.36 → 2.41 1.34 -0.39", "O* 0.00 -0.88 2.47 → 0.00 -0.90 2.56", "Si* -1.59 -1.23 -2.04 → -1.60 -1.26 -2.04", "Si* 1.59 -1.23 -2.04 → 1.60 -1.26 -2.04", "Si* -1.58 2.61 0.40 → -1.59 2.64 0.41", "Si* 1.58 2.61 0.40 → 1.60 2.64 0.41", "Si* -2.92 -0.14 0.40 → -2.87 -0.15 0.40", "Si* 2.92 -0.14 0.40 → 2.87 -0.15 0.40", "Si -2.88 1.52 -2.04 → -2.88 1.52 -2.05", "Si 2.89 1.52 -2.04 → 2.88 1.52 -2.05", "N -2.51 0.00 -2.79 → -2.50 0.00 -2.79", "N 2.52 0.00 -2.79 → 2.50 0.00 -2.79", "N -1.94 2.75 -2.79 → -1.92 2.74 -2.78", "N 1.95 2.75 -2.79 → 1.92 2.74 -2.78", "O 0.00 -3.20 0.14 → 0.00 -3.21 0.14", "N -2.50 0.01 2.06 → -2.49 0.01 2.07", "N 2.51 0.01 2.06 → 2.50 0.01 2.07"]}, "run_times": ["r²SCAN single point, in the DFT code, 2 runs (81 atoms): 7 s each on 16 vCPUs (AMD EPYC).", "HSE06 single point, in the DFT code, 2 runs (81 atoms): 25 to 26 s each on 16 vCPUs (AMD EPYC).", "RPA+ single point on r²SCAN's orbitals, in the DFT code, 2 runs (81 atoms): 482 to 529 s each on 32 vCPUs (AMD EPYC).", "RPA+ single point on HSE06's orbitals, in the DFT code, 2 runs (81 atoms): 650 to 651 s each on 32 vCPUs (AMD EPYC).", "CCSD(T) within RPA+ single point on HSE06's orbitals, in the DFT code, 2 runs (81 atoms): 1,595 to 1,680 s each on 32 vCPUs (AMD EPYC)."]}